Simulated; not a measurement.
{"formula": "PdGeF6", "space_group": "R-3", "property": "electronic permittivity and Born charges", "method": {"name": "HSE06 perturbation theory, with the ions held, on the structure from r²SCAN, in its magnetic order", "program": "dft", "known_error": "In our tests of HSE06 on 15 magnetic insulators, beside four in which it gave no value or didn't finish, the electronic permittivity was typically 6% from the measured one, and no crystal's mean error was much over 10%, except in two compounds of Eu, whose values were 20 and 51% too high, but no tested crystal had a moment on a 4d or 5d metal."}, "notes": ["The indices and the reflectance, at normal incidence, hold well below the gap and above the vibrations, and the polarisability is by Clausius and Mossotti's relation. A single permittivity is a mean over directions, and the single index and the reflectance follow from the mean electronic permittivity. The principal indices are listed lowest first, and the birefringence is their spread.", "Tensors have x along a and y in the plane of a and b, and a Born tensor is that of the atom at its site's listed position, with a row for each direction of the field.", "The structure's stability wasn't tested in HSE06.", "The remaining notes are on the crystal's structure and ground state.", "r²SCAN can choose the wrong magnetic order, or give one to a crystal that really has none."], "caution": "The crystal's structure or ground state is in some doubt; see the notes after the results.", "values": {"electronic_permittivity": 2.44, "refractive_index": 1.56, "principal_refractive_indices": [1.554, 1.554, 1.579], "birefringence": 0.025, "reflectance_below_the_gap": 0.048, "electronic_polarisability_Å3_per_formula_unit": 7.73, "electronic_permittivity_tensor": [[2.41, 0, 0], [0, 2.41, 0], [0, 0, 2.49]], "born_charges_e": [{"site": "Pd", "mean": 2.46, "tensor": [[2.42, -0.18, 0], [0.18, 2.42, 0], [0, 0, 2.55]]}, {"site": "Ge", "mean": 4.04, "tensor": [[3.94, 0.62, 0], [-0.62, 3.94, 0], [0, 0, 4.26]]}, {"site": "F", "mean": -1.08, "tensor": [[-0.73, -0.03, 0.04], [0.12, -1.39, -0.6], [0.07, -0.6, -1.14]]}]}, "structure": {"cell": {"a": 5.009, "c": 13.786}, "sites": [["Pd", "3a", 0, 0, 0], ["Ge", "3b", 0, 0, 0.5], ["F", "18f", -0.0012, 0.2935, 0.5754]], "relaxed_in": "r²SCAN", "starting_structure": "a calculated one, made by putting other elements into a structure from the Materials Project or the Crystallography Open Database and relaxing it with the learned potential PET-OMat"}, "ground_state": {"method": "r²SCAN", "program": "dft", "energy_above_hull_meV_per_atom": 0, "magnetic_order": "antiferromagnetic"}, "notes_on_the_results": {"notes": ["The remaining notes are on the crystal's structure and ground state.", "Without a U, the gap in r²SCAN of a compound with moments on an open d shell can be several times too narrow."]}, "run_times": {"this_property": ["HSE06 single point (16 atoms, 25 k-points, spin-polarised): 13 s on 16 vCPUs (AMD EPYC).", "HSE06 DFPT permittivity and Born charges with their ground state (16 atoms, 25 k-points, spin-polarised): 7.1 min on 16 vCPUs (AMD EPYC).", "Together these used 1.9 vCPU-hours."]}}